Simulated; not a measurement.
{"formula": "ZrInSb", "space_group": "P4/nmm", "property": "relaxed structure and formation energy", "method": {"name": "r²SCAN+rVV10", "program": "dft"}, "notes": ["A learned potential took the relaxation's first steps, and DFT finished it. No distortion of lower symmetry was looked for, except any that an order of spins or orbitals brings, so the crystal may be unstable against one.", "The values with spin–orbit coupling rest on a further run, with no atom moved. All the others leave it out.", "The hull is built from a list of measured and predicted phases of these elements, in the same method. Most of those were relaxed by a learned potential and then loosely by DFT, which in a few left the potential's cell as it was.", "In our tests the cohesive energies of 22 transition metals missed by 0.4 eV per atom on average, and a compound carries its elements' errors in proportion.", "The states at the Fermi level are averaged over about 0.1 eV.", "Our list of phases has no other structure of this formula, so none was compared."], "structure": {"origin_choice": 2, "cell": {"a": 3.859, "c": 9.839}, "sites": [["Zr", "2c", 0.25, 0.25, 0.097], ["In", "2c", 0.25, 0.25, 0.418], ["Sb", "2c", 0.25, 0.25, 0.7924]], "relaxed_in": "r²SCAN+rVV10", "before_relaxation": {"source": "a calculated one from the Alexandria database", "space_group": "P4/nmm", "origin_choice": 2, "cell": {"a": 3.888, "c": 9.987}, "sites": [["Zr", "2c", 0.25, 0.25, 0.0956], ["In", "2c", 0.25, 0.25, 0.4138], ["Sb", "2c", 0.25, 0.25, 0.7944]]}}, "values": {"formation_energy_eV_per_atom": -0.503, "energy_above_hull_meV_per_atom": 68, "cohesive_energy_eV_per_atom": 4.31, "band_gap_eV": 0.0, "states_at_fermi_level_per_eV_per_atom": 0.41, "unenhanced_sommerfeld_coefficient_mJ_per_K2_per_mol_of_atoms": 0.97, "density_g_per_cm3": 7.43, "volume_Å3_per_atom": 24.42, "magnetic_order": "none", "formation_energy_with_spin_orbit_eV_per_atom": -0.504, "band_gap_with_spin_orbit_eV": 0.0, "states_at_fermi_level_with_spin_orbit_per_eV_per_atom": 0.41, "dimensions_of_bonding": 3, "is_polar": false, "nearest_neighbours_Å": {"Zr–Sb": 2.94, "Zr–In": 3.16}, "neighbours": {"Zr": "5 Sb (4 at 2.94 and 1 at 3.00 Å), 1 In at 3.16 Å and 4 Zr at 3.33 Å", "In": "1 Zr at 3.16 Å, 4 In at 3.17 Å and 5 Sb (4 at 3.43 and 1 at 3.68 Å)", "Sb": "5 Zr (4 at 2.94 and 1 at 3.00 Å) and 5 In (4 at 3.43 and 1 at 3.68 Å)"}, "shortest_distances_of_other_pairs_Å": {"Sb–Sb": 3.86}, "lowest_mixture_of_other_formulas": [{"formula": "ZrSb", "space_group": "P2_13", "share_of_atoms": 0.571, "formation_energy_eV_per_atom": -0.836, "structure_is_from": "the Materials Project"}, {"formula": "ZrIn6", "space_group": "P6_3/mmc", "share_of_atoms": 0.333, "formation_energy_eV_per_atom": -0.223, "structure_is_from": "our own calculations"}, {"formula": "InSb", "space_group": "F-43m", "share_of_atoms": 0.095, "formation_energy_eV_per_atom": -0.201, "structure_is_from": "the Materials Project"}], "energy_above_that_mixture_meV_per_atom": 68}, "notes_on_the_results": {"notes": ["The formation energy is relative to ω-Zr (lower in r²SCAN+rVV10 than its usual form), fcc In and rhombohedral Sb.", "No lower state came from starting with parallel spins."], "on_the_method": {"known_error": "On compounds with a large volume per atom in our tests, it missed measured formation enthalpies by 0.06 eV per atom and volumes by 1.7% on average. Its competing phases and elements may have used any of our builds. Put on one zero, their energies agreed within 0.13 meV per atom in nine of ten, but about one magnetic run in fifty ended in another state."}}, "run_times": {"relaxation_and_ground_state": ["The learned potential PET-MAD, first guess at the structure, which DFT may not use (6 atoms): 15 s on 4 vCPUs (AMD EPYC).", "r²SCAN+rVV10 single point, 5 runs (6 atoms): from 9 s (256 k-points, light settings) to 14 s (588 k-points) on 4 vCPUs (AMD EPYC), summing to 58 s.", "r²SCAN+rVV10 relaxation (6 atoms, 256 k-points, 6 steps): 17 s on 4 vCPUs (AMD EPYC).", "r²SCAN+rVV10 relaxation (6 atoms, 588 k-points, 4 steps): 8 s on 16 vCPUs (AMD EPYC).", "r²SCAN+rVV10 single point with band energies (6 atoms, 294 k-points, bands at 160 k-points): 5 s on 16 vCPUs (AMD EPYC).", "r²SCAN+rVV10 single point with density of states (6 atoms, 128 k-points, 1,024-point k-mesh for the density of states): 12 s on 4 vCPUs (AMD EPYC).", "r²SCAN+rVV10+SOC single point with density of states (6 atoms, 128 k-points, 1,024-point k-mesh for the density of states): 13 s on 16 vCPUs (AMD EPYC).", "Together these used 14 vCPU-minutes."]}}